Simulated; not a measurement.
{"series": "On fluorides and fluorinated surfaces, BCl₃ hands one Cl to a metal atom, and leaves with one of the surface's halogen atoms", "what_changes": "the surface", "about": "These values are gathered from the members' own records, and the series may have further members that aren't given here. A pair of members is compared in the methods that have both. The methods disagree on it if two put it in opposite orders, each by more than any stated margin, and it's otherwise too close to tell if one is within that margin. Signs are counted likewise. A percentage is null where the mean size is within the margin. Agreement between methods doesn't show that they're right.", "quantities": [{"quantity": "the barrier from the lowest earlier minimum on the surface to the saddle, in eV"}, {"quantity": "the largest rise on the whole way from the reactants to the products, any desorption included, in eV", "methods_and_checks": [{"for": ["AlN(0001), with three F for every four top Al atoms", "BaF₂(111)", "CaF₂(111)", "CdF₂(111)", "GaF₃(01-12) at its fivefold site", "HfF₄(100)", "HfF₄(100) with one added HfF₄ unit", "InF₃(01-12)", "LaF₃(0001)", "LiF(100)", "MgF₂(110)", "ScF₃(100) at its fivefold site", "ScF₃(100) at its sixfold site", "SnF₄(001)", "YF₃(010)", "ZnF₂(110)", "ZnF₂(110) with one added ZnF₂ unit", "amorphous AlF₃", "amorphous AlOF", "amorphous Al₂O₃ with 7.2 F per nm²", "amorphous HfF₄", "amorphous HfOF₂", "amorphous HfO₂ with 6.7 F per nm²", "fluorinated bixbyite In₂O₃(111), with 3.4 F per nm²", "fluorinated bixbyite Y₂O₃(111), with 3.1 F per nm²", "fluorinated monoclinic HfO₂(-111), with 18.3 F per nm²", "fluorinated monoclinic ZrO₂(-111), with 18.0 F per nm²", "fluorinated rutile SnO₂(110), with 9.3 F per nm²", "fluorinated wurtzite ZnO(10-10), with 11.9 F per nm²", "fluorinated α-Al₂O₃(0001), with 10.2 F per nm²", "fluorinated α-Al₂O₃(0001), with 15.3 F per nm²", "fluorinated β-Ga₂O₃(010), with 11.6 F per nm²", "α-AlF₃(01-12) at its fivefold site", "α-AlF₃(01-12) at its sixfold site", "α-AlF₃(01-12) with one added AlF₃ unit", "α-AlF₃(11-20)", "β-ZrF₄(-111)", "β-ZrF₄(100)", "β-ZrF₄(100) with one added ZrF₄ unit"], "about": "A model of a step in thermal atomic layer etching. Materials and reagents are varied systematically, so this pair needn't be a known or workable etch. A star marks what is bound to the surface. Each gas is the one written molecule, though some would condense or form dimers, as those of Al and Ga do strongly. Plane-wave PAW DFT on slabs in the DFT code, with no zero-point terms. A learned potential proposed the structures, r²SCAN+rVV10 converged them, and any other method is a single point on those. This sort missed our check against the temperatures at which chlorosilanes begin to exchange Cl for F on fluoride powders, which tests only an order. Over 14 cases, the path's highest point over the free reagent in r²SCAN+rVV10 put 16 of 22 like pairs (73%) in the measured order, where the mark was 75% and chance gives 50%. No other reagent or sort of surface was tested. Si(CH₃)₄, which doesn't react, lay above SiCl₄ on 5 of the 5 fluorides that have both values, where the mark was 5 of 6. No single step's measured barrier was found. RPBE has no dispersion term, so can put a state that dispersion binds, as it does a large adsorbed molecule, far too high. The methods' agreement is therefore also counted without it. On bare oxides alone, it found a lower one in 4 of 7. "}, {"for": ["amorphous SiO₂ with 4.1 F per nm²", "α-cristobalite SiO₂(101) with 4.9 F per nm²", "β-Si₃N₄(0001) with 6.0 F and 6.0 NH per nm²"], "about": "A model of a step in thermal atomic layer etching. Materials and reagents are varied systematically, so this pair needn't be a known or workable etch. A star marks what is bound to the surface. Each gas is the one written molecule, though some would condense or form dimers, as those of Al and Ga do strongly. Plane-wave PAW DFT on slabs in the DFT code, with no zero-point terms. A learned potential proposed the structures, r²SCAN+rVV10 converged them, and any other method is a single point on those. This sort missed our check against the temperatures at which chlorosilanes begin to exchange Cl for F on fluoride powders, which tests only an order. Over 14 cases, the path's highest point over the free reagent in r²SCAN+rVV10 put 16 of 22 like pairs (73%) in the measured order, where the mark was 75% and chance gives 50%. No other reagent or sort of surface was tested. Si(CH₃)₄, which doesn't react, lay above SiCl₄ on 5 of the 5 fluorides that have both values, where the mark was 5 of 6. No single step's measured barrier was found. RPBE has no dispersion term, so can put a state that dispersion binds, as it does a large adsorbed molecule, far too high. The methods' agreement is therefore also counted without it. A value “on a cluster” is a hybrid's on the slab, corrected to the named method on a cluster that is cut from it, and so isn't independent of that hybrid's. On bare oxides alone, it found a lower one in 4 of 7. "}]}, {"quantity": "the saddle's energy from the gas, in eV"}, {"quantity": "the adsorption energy, in eV", "methods_and_checks": [{"for": ["AlN(0001), with three F for every four top Al atoms", "BaF₂(111)", "CaF₂(111)", "CdF₂(111)", "GaF₃(01-12) at its fivefold site", "HfF₄(100)", "HfF₄(100) with one added HfF₄ unit", "InF₃(01-12)", "LaF₃(0001)", "LiF(100)", "MgF₂(110)", "ScF₃(100) at its fivefold site", "ScF₃(100) at its sixfold site", "SnF₄(001)", "YF₃(010)", "ZnF₂(110)", "ZnF₂(110) with one added ZnF₂ unit", "amorphous AlF₃", "amorphous AlOF", "amorphous Al₂O₃ with 7.2 F per nm²", "amorphous HfF₄", "amorphous HfOF₂", "amorphous HfO₂ with 6.7 F per nm²", "fluorinated bixbyite In₂O₃(111), with 3.4 F per nm²", "fluorinated bixbyite Y₂O₃(111), with 3.1 F per nm²", "fluorinated monoclinic HfO₂(-111), with 18.3 F per nm²", "fluorinated monoclinic ZrO₂(-111), with 18.0 F per nm²", "fluorinated rutile SnO₂(110), with 9.3 F per nm²", "fluorinated wurtzite ZnO(10-10), with 11.9 F per nm²", "fluorinated α-Al₂O₃(0001), with 10.2 F per nm²", "fluorinated α-Al₂O₃(0001), with 15.3 F per nm²", "fluorinated β-Ga₂O₃(010), with 11.6 F per nm²", "α-AlF₃(01-12) at its fivefold site", "α-AlF₃(01-12) at its sixfold site", "α-AlF₃(01-12) with one added AlF₃ unit", "α-AlF₃(11-20)", "β-ZrF₄(-111)", "β-ZrF₄(100)", "β-ZrF₄(100) with one added ZrF₄ unit"], "about": "A model of a step in thermal atomic layer etching. Materials and reagents are varied systematically, so this pair needn't be a known or workable etch. A star marks what is bound to the surface. Each gas is the one written molecule, though some would condense or form dimers, as those of Al and Ga do strongly. Plane-wave PAW DFT on slabs in the DFT code, with no zero-point terms. A learned potential proposed the structures, r²SCAN+rVV10 converged them, and any other method is a single point on those. This sort missed our check against the temperatures at which chlorosilanes begin to exchange Cl for F on fluoride powders, which tests only an order. Over 14 cases, the path's highest point over the free reagent in r²SCAN+rVV10 put 16 of 22 like pairs (73%) in the measured order, where the mark was 75% and chance gives 50%. No other reagent or sort of surface was tested. Si(CH₃)₄, which doesn't react, lay above SiCl₄ on 5 of the 5 fluorides that have both values, where the mark was 5 of 6. No single step's measured barrier was found. RPBE has no dispersion term, so can put a state that dispersion binds, as it does a large adsorbed molecule, far too high. The methods' agreement is therefore also counted without it. On bare oxides alone, it found a lower one in 4 of 7. "}, {"for": ["amorphous SiO₂ with 4.1 F per nm²", "α-cristobalite SiO₂(101) with 4.9 F per nm²", "β-Si₃N₄(0001) with 6.0 F and 6.0 NH per nm²"], "about": "A model of a step in thermal atomic layer etching. Materials and reagents are varied systematically, so this pair needn't be a known or workable etch. A star marks what is bound to the surface. Each gas is the one written molecule, though some would condense or form dimers, as those of Al and Ga do strongly. Plane-wave PAW DFT on slabs in the DFT code, with no zero-point terms. A learned potential proposed the structures, r²SCAN+rVV10 converged them, and any other method is a single point on those. This sort missed our check against the temperatures at which chlorosilanes begin to exchange Cl for F on fluoride powders, which tests only an order. Over 14 cases, the path's highest point over the free reagent in r²SCAN+rVV10 put 16 of 22 like pairs (73%) in the measured order, where the mark was 75% and chance gives 50%. No other reagent or sort of surface was tested. Si(CH₃)₄, which doesn't react, lay above SiCl₄ on 5 of the 5 fluorides that have both values, where the mark was 5 of 6. No single step's measured barrier was found. RPBE has no dispersion term, so can put a state that dispersion binds, as it does a large adsorbed molecule, far too high. The methods' agreement is therefore also counted without it. A value “on a cluster” is a hybrid's on the slab, corrected to the named method on a cluster that is cut from it, and so isn't independent of that hybrid's. On bare oxides alone, it found a lower one in 4 of 7. "}], "members": [{"member": "AlN(0001), with three F for every four top Al atoms", "note": "F* + BCl₃ → Cl* + BFCl₂. The gas is bound as an adduct, by its B to the surface's F. Its own record lists a doubt.", "r²SCAN+rVV10": -2.22, "HSE06-D3(BJ)": -2.37, "rev-vdW-DF2": -1.83, "RPBE": -0.71, "ωB97M-V": -2.16}, {"member": "BaF₂(111)", "note": "F* + BCl₃ → Cl* + BFCl₂. The gas is bound as an adduct, by its B to the surface's F. Its own record lists a doubt.", "r²SCAN+rVV10": -1.71, "HSE06-D3(BJ)": -1.78, "rev-vdW-DF2": -1.4, "RPBE": -0.47, "ωB97M-V": -1.72}, {"member": "CaF₂(111)", "note": "F* + BCl₃ → Cl* + BFCl₂. The gas is bound as an adduct, by its B to the surface's F. Its own record lists a doubt.", "r²SCAN+rVV10": -1.36, "HSE06-D3(BJ)": -1.46, "rev-vdW-DF2": -1.06, "RPBE": -0.15, "ωB97M-V": -1.33}, {"member": "CdF₂(111)", "note": "F* + BCl₃ → Cl* + BFCl₂. The gas is bound as an adduct, by its B to the surface's F. Its own record lists a doubt.", "r²SCAN+rVV10": -1.62, "HSE06-D3(BJ)": -1.58, "rev-vdW-DF2": -1.23, "RPBE": -0.06, "ωB97M-V": -1.56}, {"member": "GaF₃(01-12) at its fivefold site", "note": "F* + BCl₃ → Cl* + BFCl₂. The gas is bound as an adduct, by its B to the surface's F. Once the gas had left, the ligand moved to another atom. Its own record lists a doubt.", "r²SCAN+rVV10": -1.16, "HSE06-D3(BJ)": -1.03, "rev-vdW-DF2": -0.85, "RPBE": 0.14, "ωB97M-V": -1.13}, {"member": "HfF₄(100)", "note": "F* + BCl₃ → Cl* + BFCl₂.", "r²SCAN+rVV10": -0.6, "HSE06-D3(BJ)": -0.5, "rev-vdW-DF2": -0.37, "RPBE": 0.53, "ωB97M-V": -0.61}, {"member": "HfF₄(100) with one added HfF₄ unit", "note": "F* + BCl₃ → Cl* + BFCl₂. The gas is bound as an adduct, by its B to the surface's F. Its starting surface lies 0.1 eV above its lowest form.", "r²SCAN+rVV10": -0.95, "HSE06-D3(BJ)": -0.83, "rev-vdW-DF2": -0.57, "RPBE": 0.72}, {"member": "InF₃(01-12)", "note": "F* + BCl₃ → Cl* + BFCl₂. The gas is bound as an adduct, by its B to the surface's F. Its own record lists a doubt.", "r²SCAN+rVV10": -1.2, "HSE06-D3(BJ)": -1.23, "rev-vdW-DF2": -1.02, "RPBE": -0.3, "ωB97M-V": -1.2}, {"member": "LaF₃(0001)", "note": "F* + BCl₃ → Cl* + BFCl₂. The gas is bound as an adduct, by its B to the surface's F.", "r²SCAN+rVV10": -1.32, "HSE06-D3(BJ)": -1.42, "rev-vdW-DF2": -1.07, "RPBE": -0.11, "ωB97M-V": -1.4}, {"member": "LiF(100)", "note": "F* + BCl₃ → Cl* + BFCl₂. The gas is bound as an adduct, by its B to the surface's F. Its own record lists a doubt.", "r²SCAN+rVV10": -0.81, "HSE06-D3(BJ)": -1.02, "rev-vdW-DF2": -0.61, "RPBE": 0.08, "ωB97M-V": -0.82}, {"member": "MgF₂(110)", "note": "F* + BCl₃ → Cl* + BFCl₂. The gas is bound as an adduct, by its B to the surface's F. Once the gas had left, the ligand moved to another atom. Its own record lists a doubt.", "r²SCAN+rVV10": -0.84, "HSE06-D3(BJ)": -0.88, "rev-vdW-DF2": -0.6, "RPBE": 0.25, "ωB97M-V": -0.85}, {"member": "ScF₃(100) at its fivefold site", "note": "F* + BCl₃ → Cl* + BFCl₂. The gas is bound as an adduct, by its B to the surface's F. Its own record lists a doubt.", "r²SCAN+rVV10": -1.27, "HSE06-D3(BJ)": -1.19, "rev-vdW-DF2": -0.95, "RPBE": -0.01, "ωB97M-V": -1.31}, {"member": "ScF₃(100) at its sixfold site", "note": "F* + BCl₃ → Cl* + BFCl₂. The gas is bound as an adduct, by its B to the surface's F.", "r²SCAN+rVV10": -1.26, "HSE06-D3(BJ)": -1.17, "rev-vdW-DF2": -0.93, "RPBE": 0.03, "ωB97M-V": -1.29}, {"member": "SnF₄(001)", "note": "F* + BCl₃ → Cl* + BFCl₂.", "r²SCAN+rVV10": -0.31, "HSE06-D3(BJ)": -0.27, "rev-vdW-DF2": -0.21, "RPBE": 0.31, "ωB97M-V": -0.3}, {"member": "YF₃(010)", "note": "F* + BCl₃ → Cl* + BFCl₂. The gas is bound as an adduct, by its B to the surface's F. Its own record lists a doubt.", "rev-vdW-DF2": -0.7, "RPBE": 0.32, "ωB97M-V": -1.01}, {"member": "ZnF₂(110)", "note": "F* + BCl₃ → Cl* + BFCl₂. The gas is bound as an adduct, by its B to the surface's F.", "r²SCAN+rVV10": -1.35, "HSE06-D3(BJ)": -1.25, "rev-vdW-DF2": -1.06, "RPBE": 0.0, "ωB97M-V": -1.29}, {"member": "ZnF₂(110) with one added ZnF₂ unit", "note": "F* + BCl₃ → Cl* + BFCl₂. The gas is bound as an adduct, by its B to the surface's F. Its own record lists a doubt.", "r²SCAN+rVV10": -1.56, "HSE06-D3(BJ)": -1.54, "rev-vdW-DF2": -1.34, "RPBE": -0.41, "ωB97M-V": -1.51}, {"member": "amorphous AlF₃", "note": "F* + BCl₃ → Cl* + BFCl₂. Its own record lists a doubt.", "r²SCAN+rVV10": -0.72, "HSE06-D3(BJ)": -0.68, "rev-vdW-DF2": -0.58, "RPBE": 0.1, "ωB97M-V": -0.7}, {"member": "amorphous AlOF", "note": "F* + BCl₃ → Cl* + BFCl₂. The gas is bound as an adduct, by its B to the surface's O. Its starting surface lies 0.2 eV above its lowest form. Its own record lists a doubt.", "r²SCAN+rVV10": -1.1, "HSE06-D3(BJ)": -1.13, "rev-vdW-DF2": -0.89, "RPBE": 0.11, "ωB97M-V": -1.12}, {"member": "amorphous Al₂O₃ with 7.2 F per nm²", "note": "F* + BCl₃ → Cl* + BFCl₂. The gas is bound as an adduct, by its B to the surface's F. It's on the prepared surface, which can rebuild to a lower form. Its own record lists a doubt.", "r²SCAN+rVV10": -0.57, "HSE06-D3(BJ)": -0.59, "rev-vdW-DF2": -0.4, "RPBE": 0.24, "ωB97M-V": -0.55}, {"member": "amorphous HfF₄", "note": "F* + BCl₃ → Cl* + BFCl₂. The gas is bound as an adduct, by its B to the surface's F. A ligand has all but passed to the surface. Its own record lists a doubt.", "r²SCAN+rVV10": -0.68, "HSE06-D3(BJ)": -0.61, "rev-vdW-DF2": -0.43, "RPBE": 0.47, "ωB97M-V": -0.65}, {"member": "amorphous HfOF₂", "note": "F* + BCl₃ → Cl* + BFCl₂. The gas is bound as an adduct, by its B to the surface's F. Its starting surface lies 0.2 eV above its lowest form. Its own record lists a doubt.", "r²SCAN+rVV10": -0.69, "HSE06-D3(BJ)": -0.7, "rev-vdW-DF2": -0.42, "RPBE": 0.64, "ωB97M-V": -0.72}, {"member": "amorphous HfO₂ with 6.7 F per nm²", "note": "F* + BCl₃ → Cl* + BFCl₂. The gas is bound as an adduct, by its B to the surface's O. The whole face can rebuild to a lower form. Its starting surface lies 0.2 eV above its lowest form. Its own record lists a doubt.", "r²SCAN+rVV10": -1.51, "HSE06-D3(BJ)": -1.65, "rev-vdW-DF2": -1.17, "RPBE": 0.13, "ωB97M-V": -1.55}, {"member": "amorphous SiO₂ with 4.1 F per nm²", "note": "F* + BCl₃ → Cl* + BFCl₂. It's on the prepared surface, which can rebuild to a lower form. Its own record lists a doubt.", "r²SCAN+rVV10": -0.47, "CCSD(T) on a cluster": -0.47, "HSE06-D3(BJ)": -0.52, "rev-vdW-DF2": -0.38, "RPBE": 0.35, "ωB97M-V": -0.49}, {"member": "fluorinated bixbyite In₂O₃(111), with 3.4 F per nm²", "note": "F* + BCl₃ → Cl* + BFCl₂. The gas is bound as an adduct, by its B to the surface's O. Its own record lists a doubt.", "r²SCAN+rVV10": -2.25, "HSE06-D3(BJ)": -2.33, "rev-vdW-DF2": -1.79, "RPBE": -0.59, "ωB97M-V": -2.29}, {"member": "fluorinated bixbyite Y₂O₃(111), with 3.1 F per nm²", "note": "F* + BCl₃ → Cl* + BFCl₂. The gas is bound as an adduct, by its B to the surface's O. Its own record lists a doubt.", "r²SCAN+rVV10": -3.06, "HSE06-D3(BJ)": -3.24, "rev-vdW-DF2": -2.69, "RPBE": -1.58, "ωB97M-V": -3.14}, {"member": "fluorinated monoclinic HfO₂(-111), with 18.3 F per nm²", "note": "F* + BCl₃ → Cl* + BFCl₂. It's on the prepared surface, which can rebuild to a lower form. Its own record lists a doubt.", "HSE06-D3(BJ)": -0.51, "rev-vdW-DF2": -0.33, "RPBE": 0.33, "ωB97M-V": -0.48}, {"member": "fluorinated monoclinic ZrO₂(-111), with 18.0 F per nm²", "note": "F* + BCl₃ → Cl* + BFCl₂. It's on the prepared surface, which can rebuild to a lower form. Its own record lists a doubt.", "HSE06-D3(BJ)": -0.52, "rev-vdW-DF2": -0.33, "RPBE": 0.35, "ωB97M-V": -0.48}, {"member": "fluorinated rutile SnO₂(110), with 9.3 F per nm²", "note": "F* + BCl₃ → Cl* + BFCl₂. The gap all but closes on the way. Its own record lists a doubt.", "r²SCAN+rVV10": -0.42, "rev-vdW-DF2": -0.32, "RPBE": 0.24}, {"member": "fluorinated wurtzite ZnO(10-10), with 11.9 F per nm²", "note": "F* + BCl₃ → Cl* + BFCl₂. The gas is bound as an adduct, by its B to the surface's F. It's on the prepared surface, which can rebuild to a lower form. Its own record lists a doubt.", "r²SCAN+rVV10": -1.18, "HSE06-D3(BJ)": -1.1, "rev-vdW-DF2": -0.86, "RPBE": 0.22, "ωB97M-V": -1.1}, {"member": "fluorinated α-Al₂O₃(0001), with 10.2 F per nm²", "note": "F* + BCl₃ → Cl* + BFCl₂. The gas is bound as an adduct, by its B to the surface's F. It's on the prepared surface, which can rebuild to a lower form. Its own record lists a doubt.", "r²SCAN+rVV10": -0.51, "HSE06-D3(BJ)": -0.51, "rev-vdW-DF2": -0.32, "RPBE": 0.49, "ωB97M-V": -0.52}, {"member": "fluorinated α-Al₂O₃(0001), with 15.3 F per nm²", "note": "F* + BCl₃ → Cl* + BFCl₂. Its own record lists a doubt.", "r²SCAN+rVV10": -0.3, "HSE06-D3(BJ)": -0.38, "rev-vdW-DF2": -0.26, "RPBE": 0.18, "ωB97M-V": -0.32}, {"member": "fluorinated β-Ga₂O₃(010), with 11.6 F per nm²", "note": "F* + BCl₃ → Cl* + BFCl₂. The gas is bound as an adduct, by its B to the surface's F. Once the gas had left, the ligand moved to another atom. It's on the prepared surface, which can rebuild to a lower form. Its own record lists a doubt.", "r²SCAN+rVV10": -1.56, "HSE06-D3(BJ)": -1.49, "rev-vdW-DF2": -1.26, "RPBE": -0.19, "ωB97M-V": -1.53}, {"member": "α-AlF₃(01-12) at its fivefold site", "note": "F* + BCl₃ → Cl* + BFCl₂. The gas is bound as an adduct, by its B to the surface's F. Once the gas had left, the ligand moved to another atom. Its own record lists a doubt.", "r²SCAN+rVV10": -1.08, "rev-vdW-DF2": -0.8, "RPBE": 0.17, "ωB97M-V": -1.07}, {"member": "α-AlF₃(01-12) at its sixfold site", "note": "F* + BCl₃ → Cl* + BFCl₂. The gas is bound as an adduct, by its B to the surface's F. Its own record lists a doubt.", "r²SCAN+rVV10": -1.08, "rev-vdW-DF2": -0.8, "RPBE": 0.17, "ωB97M-V": -1.07}, {"member": "α-AlF₃(01-12) with one added AlF₃ unit", "note": "F* + BCl₃ → Cl* + BFCl₂. The gas is bound as an adduct, by its B to the surface's F. Its own record lists a doubt.", "r²SCAN+rVV10": -1.06, "HSE06-D3(BJ)": -0.97, "rev-vdW-DF2": -0.79, "RPBE": 0.17, "ωB97M-V": -1.05}, {"member": "α-AlF₃(11-20)", "note": "F* + BCl₃ → Cl* + BFCl₂. The gas is bound as an adduct, by its B to the surface's F.", "r²SCAN+rVV10": -1.31, "HSE06-D3(BJ)": -1.2, "rev-vdW-DF2": -1.04, "RPBE": -0.06, "ωB97M-V": -1.29}, {"member": "α-cristobalite SiO₂(101) with 4.9 F per nm²", "note": "F* + BCl₃ → Cl* + BFCl₂.", "r²SCAN+rVV10": -0.34, "CCSD(T) on a cluster": -0.33, "HSE06-D3(BJ)": -0.36, "rev-vdW-DF2": -0.27, "RPBE": 0.23, "ωB97M-V": -0.35}, {"member": "β-Si₃N₄(0001) with 6.0 F and 6.0 NH per nm²", "note": "F* + BCl₃ → Cl* + BFCl₂. Its own record lists a doubt.", "r²SCAN+rVV10": -0.39, "CCSD(T) on a cluster": -0.4, "HSE06-D3(BJ)": -0.42, "rev-vdW-DF2": -0.31, "RPBE": 0.21, "ωB97M-V": -0.41}, {"member": "β-ZrF₄(-111)", "note": "F* + BCl₃ → Cl* + BFCl₂.", "r²SCAN+rVV10": -0.53, "HSE06-D3(BJ)": -0.53, "rev-vdW-DF2": -0.39, "RPBE": 0.39, "ωB97M-V": -0.54}, {"member": "β-ZrF₄(100)", "note": "F* + BCl₃ → Cl* + BFCl₂. The gas is bound as an adduct, by its B to the surface's F. Its own record lists a doubt.", "r²SCAN+rVV10": -0.55, "HSE06-D3(BJ)": -0.36, "rev-vdW-DF2": -0.21, "RPBE": 0.93, "ωB97M-V": -0.49}, {"member": "β-ZrF₄(100) with one added ZrF₄ unit", "note": "F* + BCl₃ → Cl* + BFCl₂. The gas is bound as an adduct, by its B to the surface's F. Its starting surface lies 0.1 eV above its lowest form.", "r²SCAN+rVV10": -0.92, "HSE06-D3(BJ)": -0.82, "rev-vdW-DF2": -0.57, "RPBE": 0.7, "ωB97M-V": -0.9}]}, {"quantity": "the reaction energy, in eV", "methods_and_checks": [{"for": ["AlN(0001), with three F for every four top Al atoms", "BaF₂(111)", "CaF₂(111)", "CdF₂(111)", "GaF₃(01-12) at its fivefold site", "HfF₄(100)", "HfF₄(100) with one added HfF₄ unit", "InF₃(01-12)", "LaF₃(0001)", "LiF(100)", "MgF₂(110)", "ScF₃(100) at its fivefold site", "ScF₃(100) at its sixfold site", "SnF₄(001)", "YF₃(010)", "ZnF₂(110)", "ZnF₂(110) with one added ZnF₂ unit", "amorphous AlF₃", "amorphous AlOF", "amorphous Al₂O₃ with 7.2 F per nm²", "amorphous HfF₄", "amorphous HfOF₂", "amorphous HfO₂ with 6.7 F per nm²", "fluorinated bixbyite In₂O₃(111), with 3.4 F per nm²", "fluorinated bixbyite Y₂O₃(111), with 3.1 F per nm²", "fluorinated monoclinic HfO₂(-111), with 18.3 F per nm²", "fluorinated monoclinic ZrO₂(-111), with 18.0 F per nm²", "fluorinated rutile SnO₂(110), with 9.3 F per nm²", "fluorinated wurtzite ZnO(10-10), with 11.9 F per nm²", "fluorinated α-Al₂O₃(0001), with 10.2 F per nm²", "fluorinated α-Al₂O₃(0001), with 15.3 F per nm²", "fluorinated β-Ga₂O₃(010), with 11.6 F per nm²", "α-AlF₃(01-12) at its fivefold site", "α-AlF₃(01-12) at its sixfold site", "α-AlF₃(01-12) with one added AlF₃ unit", "α-AlF₃(11-20)", "β-ZrF₄(-111)", "β-ZrF₄(100)", "β-ZrF₄(100) with one added ZrF₄ unit"], "about": "A model of a step in thermal atomic layer etching. Materials and reagents are varied systematically, so this pair needn't be a known or workable etch. A star marks what is bound to the surface. Each gas is the one written molecule, though some would condense or form dimers, as those of Al and Ga do strongly. Plane-wave PAW DFT on slabs in the DFT code, with no zero-point terms. A learned potential proposed the structures, r²SCAN+rVV10 converged them, and any other method is a single point on those. This sort missed our check against the temperatures at which chlorosilanes begin to exchange Cl for F on fluoride powders, which tests only an order. Over 14 cases, the path's highest point over the free reagent in r²SCAN+rVV10 put 16 of 22 like pairs (73%) in the measured order, where the mark was 75% and chance gives 50%. No other reagent or sort of surface was tested. Si(CH₃)₄, which doesn't react, lay above SiCl₄ on 5 of the 5 fluorides that have both values, where the mark was 5 of 6. No single step's measured barrier was found. RPBE has no dispersion term, so can put a state that dispersion binds, as it does a large adsorbed molecule, far too high. The methods' agreement is therefore also counted without it. On bare oxides alone, it found a lower one in 4 of 7. "}, {"for": ["amorphous SiO₂ with 4.1 F per nm²", "α-cristobalite SiO₂(101) with 4.9 F per nm²", "β-Si₃N₄(0001) with 6.0 F and 6.0 NH per nm²"], "about": "A model of a step in thermal atomic layer etching. Materials and reagents are varied systematically, so this pair needn't be a known or workable etch. A star marks what is bound to the surface. Each gas is the one written molecule, though some would condense or form dimers, as those of Al and Ga do strongly. Plane-wave PAW DFT on slabs in the DFT code, with no zero-point terms. A learned potential proposed the structures, r²SCAN+rVV10 converged them, and any other method is a single point on those. This sort missed our check against the temperatures at which chlorosilanes begin to exchange Cl for F on fluoride powders, which tests only an order. Over 14 cases, the path's highest point over the free reagent in r²SCAN+rVV10 put 16 of 22 like pairs (73%) in the measured order, where the mark was 75% and chance gives 50%. No other reagent or sort of surface was tested. Si(CH₃)₄, which doesn't react, lay above SiCl₄ on 5 of the 5 fluorides that have both values, where the mark was 5 of 6. No single step's measured barrier was found. RPBE has no dispersion term, so can put a state that dispersion binds, as it does a large adsorbed molecule, far too high. The methods' agreement is therefore also counted without it. A value “on a cluster” is a hybrid's on the slab, corrected to the named method on a cluster that is cut from it, and so isn't independent of that hybrid's. On bare oxides alone, it found a lower one in 4 of 7. "}], "members": [{"member": "AlN(0001), with three F for every four top Al atoms", "note": "F* + BCl₃ → Cl* + BFCl₂. The surface after is in the lowest form that was found with the ligand on that atom, and not the path's own. In that form, 5 of the surface's own F have gone to new sites, and that state's energy includes this, on which the methods can differ much. Its own record lists a doubt.", "r²SCAN+rVV10": -0.63, "rev-vdW-DF2": -0.57, "RPBE": -0.41, "HSE06-D3(BJ)": -0.76, "ωB97M-V": -0.68}, {"member": "BaF₂(111)", "note": "F* + BCl₃ → Cl* + BFCl₂. Its own record lists a doubt.", "r²SCAN+rVV10": -0.9, "HSE06-D3(BJ)": -0.99, "rev-vdW-DF2": -0.77, "RPBE": -0.66}, {"member": "CaF₂(111)", "note": "F* + BCl₃ → Cl* + BFCl₂. Its own record lists a doubt.", "r²SCAN+rVV10": -0.8, "HSE06-D3(BJ)": -0.87, "rev-vdW-DF2": -0.66, "RPBE": -0.53, "ωB97M-V": -0.82}, {"member": "CdF₂(111)", "note": "F* + BCl₃ → Cl* + BFCl₂. Its own record lists a doubt.", "r²SCAN+rVV10": -1.37, "HSE06-D3(BJ)": -1.45, "rev-vdW-DF2": -1.29, "RPBE": -1.07, "ωB97M-V": -1.38}, {"member": "GaF₃(01-12) at its fivefold site", "note": "F* + BCl₃ → Cl* + BFCl₂. Once the gas had left, the ligand moved to another atom. A first search with the ligand held on the reacting atom put it 0.2 eV higher in r²SCAN+rVV10. Its own record lists a doubt.", "r²SCAN+rVV10": -0.82, "HSE06-D3(BJ)": -0.85, "rev-vdW-DF2": -0.79, "RPBE": -0.66, "ωB97M-V": -0.87}, {"member": "HfF₄(100)", "note": "F* + BCl₃ → Cl* + BFCl₂.", "r²SCAN+rVV10": -0.37, "HSE06-D3(BJ)": -0.39, "rev-vdW-DF2": -0.3, "RPBE": -0.18, "ωB97M-V": -0.39}, {"member": "HfF₄(100) with one added HfF₄ unit", "note": "F* + BCl₃ → Cl* + BFCl₂. The surfaces before and after are each in the lowest form that was found with the ligand on that atom, and not the path's own. Any moves count from a rebuilt surface, 0.09 eV below the prepared one in r²SCAN+rVV10, in which the Hf atom has 6 F as neighbours. r²SCAN+rVV10 chose those forms, and in rev-vdW-DF2, RPBE and HSE06-D3(BJ) the path's own starting surface is lower, and in rev-vdW-DF2 and RPBE the path's own product is lower.", "r²SCAN+rVV10": -0.38, "rev-vdW-DF2": -0.31, "RPBE": -0.25, "HSE06-D3(BJ)": -0.4, "ωB97M-V": -0.39}, {"member": "InF₃(01-12)", "note": "F* + BCl₃ → Cl* + BFCl₂. Its own record lists a doubt.", "r²SCAN+rVV10": -0.92, "rev-vdW-DF2": -0.9, "RPBE": -0.75, "ωB97M-V": -0.95}, {"member": "LaF₃(0001)", "note": "F* + BCl₃ → Cl* + BFCl₂.", "r²SCAN+rVV10": -0.76, "HSE06-D3(BJ)": -0.84, "rev-vdW-DF2": -0.66, "RPBE": -0.48, "ωB97M-V": -0.83}, {"member": "LiF(100)", "note": "F* + BCl₃ → Cl* + BFCl₂. Its own record lists a doubt.", "r²SCAN+rVV10": -0.31, "rev-vdW-DF2": -0.19, "RPBE": -0.09, "ωB97M-V": -0.36}, {"member": "MgF₂(110)", "note": "F* + BCl₃ → Cl* + BFCl₂. Once the gas had left, the ligand moved to another atom. A first search with the ligand held on the reacting atom put it 0.5 eV higher in r²SCAN+rVV10. Its own record lists a doubt.", "r²SCAN+rVV10": -0.26, "HSE06-D3(BJ)": -0.31, "rev-vdW-DF2": -0.14, "RPBE": -0.01, "ωB97M-V": -0.29}, {"member": "ScF₃(100) at its fivefold site", "note": "F* + BCl₃ → Cl* + BFCl₂. Its own record lists a doubt.", "r²SCAN+rVV10": -0.56, "HSE06-D3(BJ)": -0.49, "rev-vdW-DF2": -0.42, "RPBE": -0.22, "ωB97M-V": -0.63}, {"member": "ScF₃(100) at its sixfold site", "note": "F* + BCl₃ → Cl* + BFCl₂.", "r²SCAN+rVV10": -0.56, "HSE06-D3(BJ)": -0.5, "rev-vdW-DF2": -0.42, "RPBE": -0.22, "ωB97M-V": -0.63}, {"member": "SnF₄(001)", "note": "F* + BCl₃ → Cl* + BFCl₂.", "r²SCAN+rVV10": -0.9, "HSE06-D3(BJ)": -0.97, "rev-vdW-DF2": -0.88, "RPBE": -0.75}, {"member": "YF₃(010)", "note": "F* + BCl₃ → Cl* + BFCl₂. Its own record lists a doubt.", "r²SCAN+rVV10": -0.49, "HSE06-D3(BJ)": -0.54, "rev-vdW-DF2": -0.39, "RPBE": -0.24, "ωB97M-V": -0.53}, {"member": "ZnF₂(110)", "note": "F* + BCl₃ → Cl* + BFCl₂.", "r²SCAN+rVV10": -0.86, "HSE06-D3(BJ)": -0.84, "rev-vdW-DF2": -0.84, "RPBE": -0.62, "ωB97M-V": -0.91}, {"member": "ZnF₂(110) with one added ZnF₂ unit", "note": "F* + BCl₃ → Cl* + BFCl₂. The surface after is in the lowest form that was found with the ligand on that atom, and not the path's own. r²SCAN+rVV10 chose that product, and in RPBE the path's own is lower. Its own record lists a doubt.", "r²SCAN+rVV10": -1.02, "rev-vdW-DF2": -0.99, "RPBE": -0.87, "HSE06-D3(BJ)": -1.07, "ωB97M-V": -1.04}, {"member": "amorphous AlF₃", "note": "F* + BCl₃ → Cl* + BFCl₂. Its own record lists a doubt.", "r²SCAN+rVV10": -0.28, "HSE06-D3(BJ)": -0.31, "rev-vdW-DF2": -0.23, "RPBE": -0.21, "ωB97M-V": -0.32}, {"member": "amorphous AlOF", "note": "F* + BCl₃ → Cl* + BFCl₂. The surfaces before and after are each in the lowest form that was found with the ligand on that atom, and not the path's own. In that form, 1 of the surface's own O has changed site. That state's energy includes this, on which the methods can differ much. Any moves count from a rebuilt surface, 0.21 eV below the prepared one in r²SCAN+rVV10, in which the Al atom has 4 F and 2 O as neighbours. An O and an F have also traded sites about 5 Å from that atom, which gives 0.05 eV of that gain. Its own record lists a doubt.", "r²SCAN+rVV10": -0.32, "rev-vdW-DF2": -0.23, "RPBE": -0.14, "HSE06-D3(BJ)": -0.36, "ωB97M-V": -0.34}, {"member": "amorphous Al₂O₃ with 7.2 F per nm²", "note": "F* + BCl₃ → Cl* + BFCl₂. It's on the prepared surface, which can rebuild to a lower form. Its own record lists a doubt.", "r²SCAN+rVV10": -0.37, "HSE06-D3(BJ)": -0.42, "rev-vdW-DF2": -0.31, "RPBE": -0.25, "ωB97M-V": -0.41}, {"member": "amorphous HfF₄", "note": "F* + BCl₃ → Cl* + BFCl₂. Its own record lists a doubt.", "r²SCAN+rVV10": -0.42, "rev-vdW-DF2": -0.34, "RPBE": -0.21}, {"member": "amorphous HfOF₂", "note": "F* + BCl₃ → Cl* + BFCl₂. The surfaces before and after are each in the lowest form that was found with the ligand on that atom, and not the path's own. Any moves count from a rebuilt surface, 0.24 eV below the prepared one in r²SCAN+rVV10, in which the Hf atom has moved 2.1 Å and has 6 F and 1 O as neighbours. r²SCAN+rVV10 chose those forms, and in RPBE the path's own starting surface is lower, and in RPBE the path's own product is lower. Its own record lists a doubt.", "r²SCAN+rVV10": -0.36, "rev-vdW-DF2": -0.29, "RPBE": -0.23, "HSE06-D3(BJ)": -0.39, "ωB97M-V": -0.38}, {"member": "amorphous HfO₂ with 6.7 F per nm²", "note": "F* + BCl₃ → Cl* + BFCl₂. The whole face can rebuild to a lower form. The surfaces before and after are each in the lowest form that was found with the ligand on that atom, and not the path's own. Any moves count from a rebuilt surface, 0.21 eV below the prepared one in r²SCAN+rVV10, in which the Hf atom has 5 F and 1 O as neighbours. An O and an F beside that atom have traded sites. Its own record lists a doubt.", "r²SCAN+rVV10": -0.41, "rev-vdW-DF2": -0.37, "RPBE": -0.27, "HSE06-D3(BJ)": -0.51, "ωB97M-V": -0.43}, {"member": "amorphous SiO₂ with 4.1 F per nm²", "note": "F* + BCl₃ → Cl* + BFCl₂. It's on the prepared surface, which can rebuild to a lower form. Its own record lists a doubt.", "r²SCAN+rVV10": -0.03, "CCSD(T) on a cluster": 0.01, "HSE06-D3(BJ)": -0.07, "rev-vdW-DF2": -0.03, "RPBE": -0.02, "ωB97M-V": -0.07}, {"member": "fluorinated bixbyite In₂O₃(111), with 3.4 F per nm²", "note": "F* + BCl₃ → Cl* + BFCl₂. Its own record lists a doubt. ", "r²SCAN+rVV10": -0.99, "HSE06-D3(BJ)": -1.11, "rev-vdW-DF2": -0.92, "RPBE": -0.72, "ωB97M-V": -1.04}, {"member": "fluorinated bixbyite Y₂O₃(111), with 3.1 F per nm²", "note": "No reliable value was found."}, {"member": "fluorinated monoclinic HfO₂(-111), with 18.3 F per nm²", "note": "F* + BCl₃ → Cl* + BFCl₂. It's on the prepared surface, which can rebuild to a lower form. The surface after is in the lowest form that was found with the ligand on that atom, and not the path's own. Its own record lists a doubt.", "r²SCAN+rVV10": -0.18, "rev-vdW-DF2": -0.14, "RPBE": 0.02, "HSE06-D3(BJ)": -0.26, "ωB97M-V": -0.23}, {"member": "fluorinated monoclinic ZrO₂(-111), with 18.0 F per nm²", "note": "F* + BCl₃ → Cl* + BFCl₂. It's on the prepared surface, which can rebuild to a lower form. Its own record lists a doubt.", "r²SCAN+rVV10": -0.2, "HSE06-D3(BJ)": -0.26, "rev-vdW-DF2": -0.15, "RPBE": 0.01, "ωB97M-V": -0.22}, {"member": "fluorinated rutile SnO₂(110), with 9.3 F per nm²", "note": "F* + BCl₃ → Cl* + BFCl₂. The gap all but closes on the way. Its own record lists a doubt.", "r²SCAN+rVV10": -0.83, "HSE06-D3(BJ)": -0.92, "rev-vdW-DF2": -0.81, "RPBE": -0.62}, {"member": "fluorinated wurtzite ZnO(10-10), with 11.9 F per nm²", "note": "F* + BCl₃ → Cl* + BFCl₂. It's on the prepared surface, which can rebuild to a lower form. The surface after is in the lowest form that was found with the ligand on that atom, and not the path's own. Its own record lists a doubt.", "r²SCAN+rVV10": -1.19, "rev-vdW-DF2": -1.1, "RPBE": -0.91, "HSE06-D3(BJ)": -1.24, "ωB97M-V": -1.19}, {"member": "fluorinated α-Al₂O₃(0001), with 10.2 F per nm²", "note": "F* + BCl₃ → Cl* + BFCl₂. It's on the prepared surface, which can rebuild to a lower form. Its own record lists a doubt.", "r²SCAN+rVV10": -0.4, "HSE06-D3(BJ)": -0.46, "rev-vdW-DF2": -0.35, "RPBE": -0.29}, {"member": "fluorinated α-Al₂O₃(0001), with 15.3 F per nm²", "note": "F* + BCl₃ → Cl* + BFCl₂. The surface after is in the lowest form that was found with the ligand on that atom, and not the path's own. Its own record lists a doubt.", "r²SCAN+rVV10": 0.54, "rev-vdW-DF2": 0.55, "RPBE": 0.76, "HSE06-D3(BJ)": 0.41, "ωB97M-V": 0.45}, {"member": "fluorinated β-Ga₂O₃(010), with 11.6 F per nm²", "note": "F* + BCl₃ → Cl* + BFCl₂. It's on the prepared surface, which can rebuild to a lower form. The surface after is in the lowest form that was found with the ligand on that atom, and not the path's own. Its own record lists a doubt.", "r²SCAN+rVV10": -0.99, "RPBE": -0.76, "HSE06-D3(BJ)": -1.07, "ωB97M-V": -1.0}, {"member": "α-AlF₃(01-12) at its fivefold site", "note": "F* + BCl₃ → Cl* + BFCl₂. Once the gas had left, the ligand moved to another atom. A first search with the ligand held on the reacting atom put it 0.6 eV higher in r²SCAN+rVV10. Its own record lists a doubt.", "r²SCAN+rVV10": -0.25, "HSE06-D3(BJ)": -0.29, "rev-vdW-DF2": -0.21, "RPBE": -0.12, "ωB97M-V": -0.3}, {"member": "α-AlF₃(01-12) at its sixfold site", "note": "F* + BCl₃ → Cl* + BFCl₂. Its own record lists a doubt.", "r²SCAN+rVV10": -0.25, "HSE06-D3(BJ)": -0.29, "rev-vdW-DF2": -0.21, "RPBE": -0.12, "ωB97M-V": -0.3}, {"member": "α-AlF₃(01-12) with one added AlF₃ unit", "note": "F* + BCl₃ → Cl* + BFCl₂. Its own record lists a doubt.", "r²SCAN+rVV10": -0.29, "HSE06-D3(BJ)": -0.32, "rev-vdW-DF2": -0.24, "RPBE": -0.24, "ωB97M-V": -0.33}, {"member": "α-AlF₃(11-20)", "note": "F* + BCl₃ → Cl* + BFCl₂.", "r²SCAN+rVV10": -0.33, "HSE06-D3(BJ)": -0.36, "rev-vdW-DF2": -0.27, "RPBE": -0.16, "ωB97M-V": -0.37}, {"member": "α-cristobalite SiO₂(101) with 4.9 F per nm²", "note": "F* + BCl₃ → Cl* + BFCl₂.", "r²SCAN+rVV10": -0.07, "CCSD(T) on a cluster": -0.04, "HSE06-D3(BJ)": -0.12, "rev-vdW-DF2": -0.07, "RPBE": -0.02, "ωB97M-V": -0.11}, {"member": "β-Si₃N₄(0001) with 6.0 F and 6.0 NH per nm²", "note": "F* + BCl₃ → Cl* + BFCl₂. Its own record lists a doubt.", "r²SCAN+rVV10": 0.05, "CCSD(T) on a cluster": 0.05, "HSE06-D3(BJ)": -0.06, "rev-vdW-DF2": 0.03, "RPBE": 0.16, "ωB97M-V": -0.01}, {"member": "β-ZrF₄(-111)", "note": "F* + BCl₃ → Cl* + BFCl₂.", "r²SCAN+rVV10": -0.33, "HSE06-D3(BJ)": -0.35, "rev-vdW-DF2": -0.26, "RPBE": -0.19, "ωB97M-V": -0.32}, {"member": "β-ZrF₄(100)", "note": "F* + BCl₃ → Cl* + BFCl₂. Its own record lists a doubt.", "r²SCAN+rVV10": -0.35, "HSE06-D3(BJ)": -0.36, "rev-vdW-DF2": -0.28, "RPBE": -0.15, "ωB97M-V": -0.34}, {"member": "β-ZrF₄(100) with one added ZrF₄ unit", "note": "F* + BCl₃ → Cl* + BFCl₂. The surfaces before and after are each in the lowest form that was found with the ligand on that atom, and not the path's own. Any moves count from a rebuilt surface, 0.06 eV below the prepared one in r²SCAN+rVV10, in which the Zr atom has 6 F as neighbours. r²SCAN+rVV10 chose those forms, and in rev-vdW-DF2, RPBE and HSE06-D3(BJ) the path's own starting surface is lower, and in rev-vdW-DF2, RPBE and HSE06-D3(BJ) the path's own product is lower.", "r²SCAN+rVV10": -0.35, "rev-vdW-DF2": -0.28, "RPBE": -0.21, "HSE06-D3(BJ)": -0.36, "ωB97M-V": -0.33}]}]}